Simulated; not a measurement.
{"formula": "Rb3Hg2Br5Cl2", "space_group": "I4/mmm", "property": "spin–orbit splittings at the band edges", "method": {"name": "r²SCAN with spin–orbit coupling", "program": "dft", "known_error": "In our tests on 11 semiconductors with no atom heavier than tellurium, r²SCAN's split-off energies were typically 5% under the measured ones (in Carrier and Wei, arXiv:cond-mat/0403409), while its gaps are usually too narrow, and its spin splittings have had only one test against measurement (Sakano et al., arXiv:1205.3005)."}, "notes": ["The bands, and so the gap, were made self-consistent with spin–orbit coupling, with no atom moved.", "The crystal has an inversion, which with time reversal keeps every level twofold, so no band's spins are split.", "Coordinates of k are in the reciprocal axes of the conventional cell."], "caution": "The crystal's structure or ground state is in some doubt; see the notes after the results.", "structure": {"cell": {"a": 5.535, "c": 26.81}, "sites": [["Rb", "2a", 0, 0, 0], ["Rb", "4e", 0, 0, 0.1799], ["Hg", "4e", 0, 0, 0.395], ["Br", "2b", 0, 0, 0.5], ["Br", "8g", 0, 0.5, 0.0968], ["Cl", "4e", 0, 0, 0.2989]], "relaxed_in": "r²SCAN+rVV10", "starting_structure": "a calculated one from the Alexandria database"}, "values": {"r²SCAN_gap_without_the_coupling_eV": 0.3, "r²SCAN_gap_with_the_coupling_eV": 0.25, "valence_top_at": "near k = (0.5, 0.5, 0.17)", "conduction_bottom_at": "Γ", "valence_spin_splitting_meV": 0, "valence_spin_splitting_coefficient_α_eV_Å": 0, "conduction_spin_splitting_meV": 0, "conduction_spin_splitting_coefficient_α_eV_Å": 0}, "ground_state": {"method": "r²SCAN+rVV10", "program": "dft", "energy_above_hull_meV_per_atom": 55, "magnetic_order": "none"}, "notes_on_the_results": {"notes": ["Without the coupling, the valence edge at the zone-boundary point k = (0.5, 0.5, 0.5) has three levels within 154 meV. With it, the second pair of levels there lies 18 meV lower than the first, and the third 157 meV lower. The closest fit to one threefold level has a split-off energy of 22 meV. That doesn't count as a value, since unrelated levels can fit so small an energy by chance.", "Without the coupling, the conduction edge isn't a threefold level that lies clear of the other bands, so it gets no split-off energy.", "The remaining notes are on the crystal's structure and ground state.", "In r²SCAN+rVV10, a gap as narrow as this crystal's is often half the real one, or less."]}, "run_times": {"this_property": ["r²SCAN single point, 2 runs (12 atoms): 9 s (25 k-points) and 13 s (100 k-points) on 4 vCPUs (Intel Xeon).", "r²SCAN single point with band energies (12 atoms, 64 k-points, bands at 51 k-points): 7 s on 16 vCPUs (Intel Xeon).", "r²SCAN single point with band energies (12 atoms, 64 k-points, bands at 14 k-points): 12 s on 4 vCPUs (Intel Xeon).", "r²SCAN+SOC single point with band energies (12 atoms, 49 k-points, with a search for the band edges over many further k-points): 18 s on 16 vCPUs (Intel Xeon).", "Together these used 8.9 vCPU-minutes."]}}